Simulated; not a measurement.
{"formula": "Nb2CAs", "space_group": "P6_3/mmc", "property": "relaxed structure and ground state", "method": {"name": "B3LYP", "program": "dft", "in_general": "The crystal is relaxed with density functional theory in a plane-wave PAW code, using B3LYP, a hybrid functional that was fitted to molecules, with a fifth of exact exchange, with spin. DFT starts from a learned potential's guess (PET-MAD or PET-OMat) where that lies near the starting structure, and from the starting structure too where the guess goes far. A few collinear magnetic orders are tried wherever a moment survives, and the relaxation keeps the starting symmetry unless such an order lowers it. All this is at 0 K, for perfectly ordered crystals, without zero-point energy, spin–orbit coupling, a Hubbard U or long-range dispersion forces. Here r²SCAN relaxes each crystal first and searches its magnetic orders. B3LYP then relaxes it again on a coarser k-mesh, and its energy is corrected to the usual mesh by the change that r²SCAN shows between the two. In HSE06, where we tested it, that leaves an error of about 2 meV per atom in an insulator, and up to 20 in a metal. Where both functionals give a crystal no moments and a gap of over 0.15 eV, and r²SCAN shows that the coarser mesh displaces its structure, that is corrected in the same way."}, "notes": ["B3LYP began from r²SCAN's result, and ran on a coarser k-mesh. Its energy is corrected to the usual mesh by the change that r²SCAN shows between the two, which in a metal leaves it uncertain by 5 to 20 meV per atom."], "values": {"volume_Å3_per_atom": 14.66, "density_g_per_cm3": 7.72, "formation_energy_eV_per_atom": -0.67, "band_gap_eV": 0.0, "magnetic_order": "none"}, "structure": {"cell": {"a": 3.369, "c": 11.93}, "sites": [["Nb", "4f", "1/3", "2/3", 0.5936], ["C", "2a", 0, 0, 0], ["As", "2c", "1/3", "2/3", 0.25]], "relaxed_in": "B3LYP", "starting_structure": "a calculated one from the Materials Project", "before_relaxation": {"space_group": "P6_3/mmc", "cell": {"a": 3.357, "c": 11.932}, "sites": [["Nb", "4f", "1/3", "2/3", 0.5947], ["C", "2a", 0, 0, 0], ["As", "2c", "1/3", "2/3", 0.25]]}}, "notes_on_the_results": {"notes": ["Relaxed Nb₂CAs: space group P6_3/mmc, 8 atoms in the primitive cell, 14.66 Å³ per atom, 7.72 g/cm³", "Neighbours: Nb has 3 C at 2.24 Å, 3 As at 2.70 Å and 9 Nb (3 at 2.96 and 6 at 3.37 Å) [NbC₃As₃ octahedron, angles 77 to 97°]. C has 6 Nb at 2.24 Å. As has 6 Nb at 2.70 Å.", "Formation energy: −0.670 eV per atom, from bcc Nb (space group Im-3m), graphite (space group P6_3/mmc) and grey As (space group R-3m).", "Magnetism: no moments. No lower state with moments came from a search in r²SCAN, or from a start with high spins in B3LYP.", "r²SCAN had relaxed the crystal to 14.37 Å³ per atom.", "Band gap (B3LYP): none, so it is a metal."]}, "run_times": {"this_calculation": ["r²SCAN single point, 7 runs (8 atoms): from 4 s (192 k-points) to 15 s (98 k-points, spin-polarised) on 4 vCPUs, summing to 63 s.", "r²SCAN relaxation (8 atoms, 484 k-points, 5 steps): 46 s on 4 vCPUs (Intel Xeon).", "B3LYP single point, 3 runs (8 atoms, 192 k-points): from 23 s to 66 s (spin-polarised) on 16 vCPUs, summing to 2.5 min.", "B3LYP relaxation (8 atoms, 192 k-points, 6 steps): 1.9 min on 16 vCPUs (AMD EPYC).", "Together these used 78 vCPU-minutes."]}}